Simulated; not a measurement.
{"film": "amorphous In–Hf–Zn oxide (In:Hf:Zn = 3:1:2)", "defect": "one H in an oxygen vacancy", "series": "Single H atoms in oxygen vacancies in amorphous In–Hf–Zn oxide (In:Hf:Zn = 3:1:2), from site to site", "method": "Plane-wave PAW DFT in our DFT code, at the one k-point (¼, ¼, ¼) and at the film's own fixed lattice. r²SCAN found the structures, with the middle of a smooth cutoff at 330 eV in the searches and then at 540 eV. HSE06, DD-PBE0 and HISS are single points at those structures, at 510 eV. DD-PBE0 has 1/ε∞ = 0.251 of exact exchange, by the film's calculated ε∞, and HISS is a double range-separated hybrid. An even number of electrons was relaxed without spin, and then tested for a lower magnetic state in r²SCAN, but in the hybrids only at saddles with a narrow gap. \"HSE06, relaxed\" is no single point, but has each structure converged again in HSE06. At each charge DFT relaxed starting structures about the site, and for a full shell that stayed there a learned potential proposed more. The lowest form at the site was taken, which needn't be the lowest in the cell. Where hops were searched, it then settled, step by step, into any lower minimum that it reaches with its electrons kept, either over less than 0.2 eV or, if that minimum is no hop away, by a way no higher than its lowest hop. Values are for the settled form unless they say otherwise. Only forms with the H on metal were searched, and a hydroxyl beside trapped electrons may lie lower, as one did by 1.1 eV in r²SCAN in a cell of amorphous SnO₂. Further electrons count as the defect's if a metal within 4.2 Å of the H has a good share of them, so their trap may be a new bond beside it. Some starts at −1 moved metals, an O or the H by 1 to 3 Å to make room for one, and how fast such a form arises is unknown. The learned potential followed up only the first round of those starts, and only where that gave a new or lower form. A formation energy has the Fermi level at the conduction edge, counts O from ½O₂ and H from ½H₂ at rest, and has Kumagai and Oba's correction for a charge's images. A level (q/q′) is the Fermi level at which those charges tie. Levels are counted from the same method's conduction edge in the perfect cell, with its atoms at rest, so a negative one is in the gap and a positive one in the band. That edge is at Γ, from a 2×2×2 mesh. Electrons that spread over more than a quarter of the atoms are the band's, and give no value. Atoms' shares and charges, lengths and harmonic wavenumbers are r²SCAN's. A free energy adds the ideal gas and three modes for each atom that comes or goes, and no other change in the film's vibrations or edges. To see whether the glass itself had relaxed, each full shell's form was undone, with any missing O put back in the best of up to 25 holes. A form one hop away wasn't, and may include such a gain. It's the end of one of the lowest few hops, and others may end lower. A metal counts as bonded to O and to H within 2.65 and 2.45 Å for In, 2.75 and 2.45 Å for Hf and 2.5 and 2.25 Å for Zn. A bond to O is broken or made if it passes that by 0.15 Å on both sides. Coordinates are in Å from the O, the vacant site, the H or the middle of two H.", "film's_making": "The film is modelled by 6 cubic and periodic cells of 145 atoms, with no surface and no hydrogen of their own. They're fully oxidised (In at +3, Hf at +4, Zn at +2), so no cation dopes them, and they have no carriers. A learned potential cooled each from a melt, at 30 K/ps from 1,900 to 700 K, at no pressure. Its cations began mixed at random, and cells so small can't show whether they would separate. 1 more of this film's cells was dropped for beginning to crystallise. r²SCAN relaxed the cells to zero pressure, though a cube keeps a shear stress, mostly of 1 to 2 GPa, and aged them: it put a vacancy (neutral, and +2) or a proton at each O, or a hydride beside each metal atom, relaxed, undid that and relaxed again, and kept forms that were over 0.04 eV lower with no O–O or metal–metal bond. A wider search can still find lower ones. A sputtered or ALD film isn't made so, and its structure may differ.", "known_errors": "A random sample of defects was repeated, across some tens of amorphous oxides of In or Sn with various other cations. At the same structures, 34 r²SCAN levels differed in VASP by 0.03 eV, and 70 formation energies by 0.05 (root mean squares; 2 and 4% of the gap). From each method's conduction edge, 136 levels lay on average 0.53 eV higher in r²SCAN than in the RPA with G₀W₀'s edge, and 0.38 higher in HSE06 (20 and 14% of G₀W₀'s gap). DD-PBE0's and HISS's differed from the RPA's by 2 and 4% of it (root mean squares), though their gaps are 19 and 23% wider. None of those was a one-electron level, or that of a hydroxyl's own search. The following tests are of the same methods in amorphous In–Ga–Zn oxides, and not in this film. At 34 sites r²SCAN's search was repeated with twice the effort and another seed. Of their 60 forms, 49 kept their energy within 0.05 eV. Seven came out lower, by up to 0.4 eV (about 30% of r²SCAN's gap), and four higher, by up to 0.75. Forms in five compositions were relaxed again in cells eight times as large, in r²SCAN at the lower cutoff and with no new search. Some bare vacancies then gave their electrons to the band, and fell by 0.4 to 1.5 eV (30% of r²SCAN's gap or more), so the small cell can hold forms that a film wouldn't. They were all three neutral ones whose filled level lay within 0.3 eV of the conduction edge, three of 13 from there to 0.7, and seven of nine at +1 within 0.6, but none of 13 deeper forms. With electrons kept at the defect, 39 levels moved by 0.05 eV (root mean square; 4% of that gap), and 81 formation energies by 0.06, but 20 others, in which more than five atoms move over 0.5 Å, by 0.18 (15%). Those tests were made before starts that rearrange the film were added at −1. With about twice the starts, that form's energy then stayed within 0.05 eV at 11 of 16 sites, fell at two, by up to 0.7 eV (about half of r²SCAN's gap), and rose at three, by up to 0.5. In cells eight times as large, 20 forms with two electrons trapped beside one H were relaxed again too. Five of the nine whose filled level lay over r²SCAN's conduction edge or within 0.3 eV of it gave them to the band, but none of 11 deeper ones. With their electrons kept, their levels moved by 0.05 eV (root mean square; 3% of r²SCAN's gap).", "lab_check": "Nothing that this method gives for defects in this film has been checked against measurements. Against six measured amorphous oxides with Sn or Mg, HSE06's gaps were on average 31% too narrow, and HISS's and DD-PBE0's 12 and 15% off (root mean squares). What follows is of the same method in oxides of In, Ga and Zn alone. We found no measured thermodynamic level or formation energy of this defect in an amorphous film, so those and their trends with composition are unchecked. In crystalline ZnO, r²SCAN makes H on an O site a shallow donor, as is observed. Five of hydrogen's harmonic wavenumbers in crystalline ZnO and In₂O₃ were 5.3% from measured ones in r²SCAN (root mean square, with the stretches' anharmonicity taken out), which just misses our bar of 5%. This defect's two were 8% low and 5% high. HSE06's gap of amorphous InGaZnO₄ is 21% under measured ones, and DD-PBE0's and HISS's are 8 to 9% over.", "cell": {"atoms": "In30 Hf10 Zn20 O85", "side_Å": 12.2, "film's_density_g/cm³": 7.16}, "site": "cell 1, site 123 (Hf2Zn), an O that was chosen at random, apart from its cell's others", "that_O_in_the_perfect_film": {"its_metals_(and_how_many_O_each_has)": "Zn at 1.90 Å (4 O), Hf at 2.06 Å (6 O), Hf at 2.07 Å (7 O)", "Bader_charge_e": -1.33, "electron's_potential_energy_over_the_mean_at_O_eV": 0.18, "atoms_within_3.5_Å_xyz": "O 0.00 0.00 0.00; Zn 1.16 -0.76 -1.29; Hf 0.11 -1.24 1.64; Hf -0.22 2.01 0.43; O -0.37 0.77 2.41; O -1.79 1.94 -1.07; O 2.78 0.16 -0.81; O 2.21 -1.30 1.48; O -0.14 -2.91 0.57; O 0.73 2.51 -1.51; O 1.74 2.20 1.22; O -2.00 -1.15 2.15; O -2.36 -1.73 -1.39; O 0.79 -2.39 -2.12; Zn -3.03 -1.47 0.50; O -2.06 2.32 1.44"}, "cell's_gap_eV": {"r²SCAN": 1.52, "HSE06": 2.61, "DD-PBE0": 3.32, "HISS": 3.49, "HSE06, relaxed": 2.67}, "calculated_static_permittivity_in_the_correction": 17.2, "charges": [{"charge": "+1", "starting_structures": "24", "hydrogen_is": "H on metal", "hydrogen": [{"nearest_O_Å": 2.474, "its_metals": "Zn at 1.69 Å (3 O), Hf at 2.19 Å (5 O), Hf at 2.30 Å (6 O)", "Bader_charge_e": -0.56}], "from_the_chosen_site_Å": 0.15, "film's_change": {"furthest_move": "Zn by 0.63 Å", "move_over_0.5_Å": "1 Zn", "bonds_broken": "1 Zn–O", "bonds_made": "1 Zn–O"}, "atoms_within_3.5_Å_xyz": "H 0.00 0.00 0.00; Zn 1.27 -0.88 -0.69; Hf 0.01 -1.18 1.85; Hf -0.26 2.24 0.47; O -0.38 0.88 2.28; O 2.07 -1.17 1.35; O -1.78 1.92 -1.00; O -0.23 -2.75 0.65; O 2.75 0.31 -0.76; O 0.80 -2.19 -1.96; O 0.68 2.62 -1.45; O 1.69 2.33 1.26; O -2.39 -1.57 -1.33; O -2.06 -1.01 2.20; Zn -3.10 -1.36 0.56", "H's_wavenumbers_cm⁻¹": [1427, 985, 753], "formation_energy_eV": {"r²SCAN": 3.54, "HSE06": 3.55, "DD-PBE0": 3.88, "HISS": 4.18, "HSE06, relaxed": 3.58}, "of_which_the_images'_correction_in_r²SCAN_eV": 0.09, "to_add_for_a_free_energy_eV": {"for its O, against 0.2 bar of O₂": {"100 °C": -0.4}, "for its H, against 0.05 bar of H₂": {"100 °C": 0.31}, "note": "Those two gases can't be in equilibrium together. In H₂, water sets a far lower potential for O, which wasn't calculated."}}, {"charge": "0", "starting_structures": "8, of which 5 gave electrons to the conduction band", "hydrogen_is": "H on metal", "hydrogen": [{"nearest_O_Å": 2.344, "its_metals": "Zn at 1.65 Å (3 O), Hf at 2.18 Å (5 O), Hf at 2.18 Å (7 O)", "Bader_charge_e": -0.54}], "trapped_electrons": {"of_the_highest_filled_level": "Zn with 3 O has 18% (and gains 0.23 e), In with 5 O has 16% (and gains 0.31 e)", "closest_of_those_metals": "Zn–In at 3.17 Å, against 3.11 in the perfect film"}, "from_the_chosen_site_Å": 0.17, "film's_change": {"furthest_move": "O by 2.82 Å", "move_over_0.5_Å": "5 O and 1 Zn", "bonds_broken": "2 In–O and 3 Zn–O", "bonds_made": "3 Hf–O and 2 Zn–O"}, "trapped_electrons'_Kohn–Sham_level_eV": {"r²SCAN": -0.16, "HSE06": -0.58, "DD-PBE0": -1.24, "HISS": -0.99, "HSE06, relaxed": -0.59}, "formation_energy_eV": {"r²SCAN": 5.81, "HSE06": 5.71, "DD-PBE0": 5.72, "HISS": 6.16, "HSE06, relaxed": 5.69}}, {"charge": "−1", "starting_structures": "66, of which 40 gave electrons to the conduction band and 3 trapped their charge elsewhere in the film", "hydrogen_is": "H on metal", "hydrogen": [{"nearest_O_Å": 2.315, "its_metals": "Zn at 1.67 Å (3 O), Hf at 2.14 Å (6 O), Hf at 2.22 Å (6 O)", "Bader_charge_e": -0.55}], "trapped_electrons": {"of_the_highest_filled_level": "In with 5 O has 19% (and gains 0.71 e), Zn with 3 O has 14% (and gains 0.33 e), Zn with 3 O has 9% (and gains 0.20 e)", "closest_of_those_metals": "In–Zn at 2.78 Å, against 3.37 in the perfect film"}, "from_the_chosen_site_Å": 0.28, "film's_change": {"furthest_move": "O by 2.71 Å", "move_over_0.5_Å": "2 O and 3 Zn", "bonds_broken": "1 In–O and 5 Zn–O", "bonds_made": "2 Hf–O and 2 Zn–O"}, "atoms_within_3.5_Å_xyz": "H 0.00 0.00 0.00; Zn 1.09 -1.11 -0.62; Hf -0.61 2.00 0.43; Hf -0.45 -1.19 1.82; O -2.15 -0.29 0.82; O -0.59 0.86 2.30; O 2.48 0.21 -0.87; O 1.91 -1.27 1.30; O -0.37 -2.79 0.59; O 1.44 2.21 1.16; O 0.40 2.50 -1.55; O -2.08 1.89 -1.10; O 0.69 -2.28 -2.05; In 3.01 0.69 1.29", "H's_wavenumbers_cm⁻¹": [1632, 910, 717], "trapped_electrons'_Kohn–Sham_level_eV": {"r²SCAN": -0.63, "HSE06": -1.19, "DD-PBE0": -1.87, "HISS": -1.67, "HSE06, relaxed": -1.2}, "formation_energy_eV": {"r²SCAN": 5.72, "HSE06": 5.43, "DD-PBE0": 5.12, "HISS": 5.58, "HSE06, relaxed": 5.39}, "of_which_the_images'_correction_in_r²SCAN_eV": 0.07, "to_add_for_a_free_energy_eV": {"for its O, against 0.2 bar of O₂": {"100 °C": -0.4}, "for its H, against 0.05 bar of H₂": {"100 °C": 0.32}, "note": "Those two gases can't be in equilibrium together. In H₂, water sets a far lower potential for O, which wasn't calculated."}}], "level_(+1/−1)_from_the_conduction_edge_eV": {"r²SCAN": 1.09, "HSE06": 0.94, "DD-PBE0": 0.62, "HISS": 0.7, "HSE06, relaxed": 0.9}, "stable_charge_at_the_conduction_edge,_before_any_hop": {"r²SCAN": "+1", "HSE06": "+1", "DD-PBE0": "+1", "HISS": "+1", "HSE06, relaxed": "+1"}, "those_methods_agree_on_it": true, "formation_energy_of_this_site's_vacancy_with_no_H,_before_any_settling_elsewhere,_by_charge_eV": {"+2": {"r²SCAN": 3.84, "HSE06": 4.04, "DD-PBE0": 4.71, "HISS": 5.21, "HSE06, relaxed": 4.11}, "0": {"r²SCAN": 5.03, "HSE06": 4.89, "DD-PBE0": 4.91, "HISS": 5.4, "HSE06, relaxed": 4.88}}, "energy_of_filling_it_from_H₂,_for_each_H,_with_electrons_at_the_conduction_edge_eV": {"from charge 0 to +1": {"r²SCAN": -1.5, "HSE06": -1.34, "DD-PBE0": -1.03, "HISS": -1.22, "HSE06, relaxed": -1.31}, "from charge +2 to +1": {"r²SCAN": -0.3, "HSE06": -0.5, "DD-PBE0": -0.83, "HISS": -1.03, "HSE06, relaxed": -0.53}}, "notes": ["At charge 0, in r²SCAN, HSE06 and relaxed HSE06, the highest filled level lies over the conduction edge or within 0.6 eV of it, so in a larger cell the band may take its electrons.", "At charge −1, a start whose charge was trapped further off, and so doesn't count as this defect's, lay 1.6 eV lower in the search."], "note_on_the_runs": "A run of rough relaxations has up to four, with the time of all and the steps of the longest.", "run_times": ["rough r²SCAN relaxations of a search, in our DFT code, 42 runs (145 atoms): 49 to 2,387 s each on 4 vCPUs (AMD EPYC, AMD EPYC 9755, Intel Xeon).", "relaxations with a learned potential, and not DFT, 2 runs (145 atoms): 6 to 7 s each on one shared H100.", "r²SCAN relaxation and single point, in our DFT code, 5 runs (145 atoms): 333 to 665 s each on 8 vCPUs (AMD EPYC 9755, Intel Xeon).", "single points in HSE06, DD-PBE0, HISS, with the search for lower states, in our DFT code, 4 runs (145 atoms): 41 to 123 s each on one H100.", "HSE06 relaxation and single point, in our DFT code, 4 runs (145 atoms): 22 to 39 s each on one H100.", "r²SCAN force constants by finite differences, in our DFT code, 3 runs (145 atoms): 240 to 270 s each on 8 vCPUs (AMD EPYC 9755).", "the molecule O₂ in each method, in our DFT code (2 atoms): 559 s on 8 vCPUs (Intel Xeon).", "the molecule H₂ in each method, in our DFT code (2 atoms): 128 s on 8 vCPUs (AMD EPYC).", "single points in r²SCAN, HSE06, DD-PBE0, HISS, with the search for lower states, in our DFT code (145 atoms): 115 s on one H100.", "single points in HSE06, with the search for lower states, in our DFT code (145 atoms): 39 s on one H100."]}